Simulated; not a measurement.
{"formula": "C9H9FN2O", "space_group": "P-1", "property": "Bader charges", "method": {"name": "r²SCAN+rVV10, with Bader's analysis of the density", "program": "our DFT code", "known_error": "In our tests on over 100 crystals, our DFT code's and VASP's mean charges of an element differed by 0.01 e in the median, and by about 0.3 e at most, in perchlorates, where our DFT code's match a calculation with all the electrons."}, "notes": ["Sites are numbered by element in the order of the structure's list, and are given only where an element's atoms differ by 0.05 e or more.", "A Bader charge is not an oxidation state: in a salt it's usually smaller, and in an alloy it also counts how the atoms share the space.", "Our own script averages the atoms' charges, and gives any maximum of the density on a bond between two like atoms of a non-metal or metalloid to those atoms.", "The remaining notes are on the crystal's structure and ground state.", "In a crystal of molecules, the gap in r²SCAN+rVV10 was typically 35 to 45% narrower than by G₀W₀ in our tests."], "values": {"mean_charges_e": {"C": 0.29, "H": 0.12, "O": -1.24, "N": -0.85, "F": -0.7}, "charges_of_unlike_sites_e": {"C1": 0.44, "C2": 0.03, "C3": 0.68, "C4": 0.0, "C5": 0.0, "C6": 1.52, "C7": -0.05, "C8": -0.02, "C9": -0.03, "H1": 0.5, "H2": 0.09, "H3": 0.1, "H4": 0.06, "H5": 0.11, "H6": 0.05, "H7": 0.05, "H8": 0.07, "H9": 0.05, "N1": -0.8, "N2": -0.91}, "mean_basin_volumes_Å3": {"C": 9.5, "H": 5.9, "O": 17.3, "N": 13.1, "F": 14.4}}, "structure": {"cell": {"a": 6.737, "b": 6.904, "c": 9.608, "alpha": 67.77, "beta": 80.73, "gamma": 74.22}, "sites": [["C", "2i", 0.0098, 0.2578, 0.3725], ["C", "2i", 0.0272, 0.1244, 0.2929], ["C", "2i", 0.1397, 0.0755, 0.8052], ["C", "2i", 0.151, 0.9314, 0.7223], ["C", "2i", 0.1746, 0.6594, 0.5609], ["C", "2i", 0.2444, 0.5543, 0.0766], ["C", "2i", 0.3308, 0.0756, 0.8659], ["C", "2i", 0.3394, 0.8496, 0.6562], ["C", "2i", 0.3503, 0.7166, 0.5757], ["H", "2i", 0.07, 0.35, 0.9359], ["H", "2i", 0.1756, 0.0632, 0.2439], ["H", "2i", 0.1766, 0.5593, 0.4967], ["H", "2i", 0.2967, 0.0745, 0.981], ["H", "2i", 0.3696, 0.5859, 0.1193], ["H", "2i", 0.3888, 0.22, 0.8005], ["H", "2i", 0.4527, 0.9338, 0.8686], ["H", "2i", 0.4787, 0.8932, 0.6639], ["H", "2i", 0.4974, 0.6593, 0.5228], ["O", "2i", 0.2742, 0.4228, 0.0133], ["N", "2i", 0.0407, 0.8076, 0.176], ["N", "2i", 0.0556, 0.6731, 0.0995], ["F", "2i", 0.1834, 0.3096, 0.3879]], "relaxed_in": "r²SCAN+rVV10", "starting_structure": "a measured one from the Crystallography Open Database"}, "ground_state": {"method": "r²SCAN+rVV10", "program": "our DFT code", "energy_above_hull_meV_per_atom": 281, "magnetic_order": "none"}, "notes_on_the_results": {"notes": ["The remaining notes are on the crystal's structure and ground state.", "Its volume ends 8% smaller than in the measured structure from which it began. The calculation leaves out thermal and zero-point expansion."]}, "run_times": {"this_property": ["Our DFT code, r²SCAN+rVV10 single point with Bader charges (44 atoms, 120 k-points): 25 s on 16 vCPUs (AMD EPYC)."]}}